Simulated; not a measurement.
{"material": "amorphous SiO₂/largely crystalline HfO₂ with an oxide layer of 75% Sn and 25% Tm", "family": "dipole layers between amorphous silica and largely crystalline hafnia", "design": {"dopant": "Sn", "codopant": "Tm", "share": 25}, "added_cations_1e14_per_cm2": {"Sn": 5.44, "Tm": 1.81}, "method": "Learned potentials made this structure. NEP89 quenched the two films, and PET-MAD relaxed them, and then, with every mass set to 25 u, melted the middle of the stack at 5000 K, held it at 3200 K for 4.5 ps, cooled it to 1400 K in 9 ps and then to 100 K, and relaxed it. r²SCAN in our DFT code at 500 eV (PAW, Γ point, dipole correction) then relaxed it for up to 12 steps, towards 0.12 eV/Å. Atoms tagged 0 stayed where the potentials put them, and those tagged 2 moved as one body. The undoped stacks' and crystalline oxides' values were calculated beforehand in our DFT code, with the same PAW files. A threshold shift is the vacuum step of a blank, which is the same stack with a layer of HfO₂, less this stack's. The learned potential is poor for open 4f shells, so it melted Lu in place of Tm, and only the DFT relaxation tells the two apart. There Tm is trivalent, with its 4f electrons held in the core, so their levels are left out of the gap.", "check_against_measurements": "This method missed its check: for six elements, differences between mean shifts were 0.32 V off, where 0.25 was allowed and predicting no change gives 0.44. That supports a large change's direction, and not its size. The other quantities are unchecked. No measured shift was compared for Sn. No measured shift was compared for Tm.", "limits": "There is no silicon channel, gate metal or fixed charge, and the layer was put at the interface by hand. The potentials have no explicit long-range electrostatics. PET-MAD's energies favour large dipoles more than r²SCAN's do, so it probably exaggerates differences between layers. The slab's free faces can set its gap. The melt's height is fixed by an assumed volume for each oxide, which the added thickness mostly repeats.", "note": "This is one small glass. Its step scatters from glass to glass by 0.6 to 1.2 V, depending on the layer, so only the mean of many is a prediction. A state's shares are as our DFT code divides it among the atoms, and another division would give other shares.", "caution": "Some of these results are doubtful; see the notes after them.", "zero_of_the_shifts": "The blank only adds HfO₂ to HfO₂, which should shift nothing, yet its vacuum step lies 0.26 ± 0.05 V from that of the stack with no layer, for an unknown cause. So the zero of these shifts is unsure by about that much, and those from the blank were mostly more negative than the measured ones. This layer's mean shift is negative from the blank and positive from the stack with no layer, so the calculation doesn't show which way it moves a threshold.", "threshold_shift_of_all_cells_V": {"mean": -0.07, "standard_error": 0.075, "cells": 117, "mean_from_the_stack_with_no_layer": 0.19}, "r2SCAN": {"vacuum_step_hafnia_less_silica_eV": -2.869, "slab_gap_eV": 2.771, "highest_filled_state_shares": {"Si": 0.03, "O": 0.96, "Hf": 0.0, "Tm": 0.01, "Sn": 0.0}, "lowest_empty_state_shares": {"Si": 0.0, "O": 0.38, "Hf": 0.62, "Tm": 0.0, "Sn": 0.0}, "threshold_shift_V": 1.709, "largest_force_left_eV_per_angstrom": 0.358, "dopants": {"Sn": {"effective_coordination_number": 4.98, "oxygen_bond_angstrom": 2.012, "share_of_its_oxygens_on_Si": 0.54, "share_of_its_oxygens_on_Hf": 0.46}, "Tm": {"effective_coordination_number": 4.86, "oxygen_bond_angstrom": 2.166, "share_of_its_oxygens_on_Si": 0.4, "share_of_its_oxygens_on_Hf": 0.6}}, "Si_O_Si_bridges": 38, "oxygens_on_one_Si": 20, "O_O_bonds": 0}, "structure_from_the_learned_potentials": {"cell_angstrom": [10.5, 10.5, 30.0], "elements": "Si Si O O Si O Si O Si Si O O O O O O Si O O Si O O Si O O O O O Si O O O O Si O O Si Si O O Si O Si Si O O Si Si O O O O O O Si O O O O O O O Si O O Si O Si Si O O Si O O O O O O Hf O Hf O O O Hf O O O O O O O Hf O O Hf O O O Hf O Hf Hf Hf Hf O Hf O Hf Hf O Hf O O O O O Hf O O Hf Hf O O Hf Hf O O O O O O O O O Hf Hf O O O Hf O Hf Hf O Tm Sn Tm Sn O O O Sn O O O O Sn O O O O O O Sn Sn O", "tags": "01010000111000011101111001001111111001100001110001010110001110011110111022211112211121111122122211112122122121122121211221212111121112221121111211111111111111111111111", "positions_angstrom": [[4.026, 0.804, 6.326], [7.933, 2.896, 12.351], [7.85, 9.579, 5.48], [8.095, 6.111, 10.292], [6.425, 9.243, 6.238], [7.815, 1.216, 8.694], [9.622, 6.257, 6.156], [5.628, 2.714, 8.974], [4.618, 5.928, 15.71], [3.629, 0.169, 12.808], [1.259, 3.055, 12.024], [0.784, 2.546, 5.636], [5.471, 4.987, 5.687], [0.204, 5.222, 5.455], [9.85, 6.064, 7.774], [5.598, 5.748, 14.328], [7.195, 2.518, 9.377], [1.897, 9.786, 9.565], [6.724, 6.075, 7.748], [7.171, 5.397, 9.166], [10.444, 4.237, 9.832], [3.633, 3.925, 10.437], [0.203, 4.13, 11.427], [9.876, 7.841, 5.809], [8.093, 5.905, 5.646], [3.26, 1.162, 14.036], [2.8, 4.302, 5.575], [1.184, 4.244, 7.648], [7.961, 6.796, 11.797], [7.494, 2.248, 10.958], [1.438, 6.314, 9.469], [4.292, 9.269, 13.124], [9.323, 6.93, 15.944], [4.717, 4.053, 9.282], [5.73, 5.17, 9.868], [3.598, 0.368, 7.86], [8.024, 10.09, 8.604], [1.736, 6.607, 11.076], [5.901, 0.447, 15.102], [4.524, 2.376, 6.17], [1.084, 0.961, 5.939], [5.212, 10.276, 5.854], [9.383, 9.387, 6.05], [8.854, 9.466, 11.441], [9.318, 3.729, 12.183], [2.146, 0.076, 12.052], [1.238, 4.073, 6.036], [2.177, 0.593, 8.649], [4.113, 4.438, 7.827], [3.299, 5.262, 15.132], [6.049, 7.687, 5.839], [3.24, 6.495, 11.576], [2.629, 0.649, 5.458], [8.038, 9.468, 10.055], [6.434, 4.358, 14.211], [6.734, 9.429, 7.84], [9.28, 9.691, 7.655], [1.032, 0.646, 7.526], [7.85, 3.926, 8.874], [4.379, 1.186, 11.738], [1.282, 8.116, 11.452], [10.432, 10.447, 5.357], [4.257, 4.004, 6.27], [7.965, 10.152, 12.563], [1.372, 0.492, 17.119], [1.267, 9.647, 11.043], [10.263, 10.228, 11.174], [0.467, 5.274, 8.668], [2.276, 9.731, 16.631], [9.12, 7.929, 11.811], [2.07, 1.906, 9.509], [6.55, 6.152, 6.153], [5.405, 9.87, 23.831], [7.87, 8.451, 22.488], [2.855, 9.993, 23.944], [7.337, 8.901, 15.202], [8.317, 5.927, 13.141], [10.43, 0.995, 21.84], [9.956, 1.921, 16.815], [10.378, 10.021, 23.987], [9.706, 1.447, 23.634], [0.88, 3.054, 17.91], [0.128, 8.39, 21.86], [0.851, 5.808, 14.769], [9.474, 4.784, 23.501], [6.338, 10.039, 17.866], [6.608, 4.109, 19.079], [8.938, 6.506, 21.284], [3.252, 4.454, 19.32], [0.251, 4.774, 21.91], [2.966, 6.651, 23.872], [7.895, 4.599, 22.317], [5.425, 0.874, 19.084], [0.47, 3.11, 23.781], [8.339, 6.476, 23.962], [6.626, 10.055, 22.261], [8.381, 2.836, 17.425], [8.602, 2.885, 20.554], [5.266, 5.044, 21.766], [1.3, 4.622, 19.171], [5.434, 1.394, 22.025], [2.952, 8.433, 19.697], [4.11, 8.333, 23.382], [1.8, 3.106, 22.255], [5.6, 9.09, 16.151], [2.622, 8.36, 21.968], [1.511, 10.056, 22.338], [7.677, 4.504, 15.305], [4.162, 1.147, 23.635], [8.295, 4.833, 20.195], [6.769, 6.381, 20.226], [9.532, 8.126, 23.539], [0.279, 6.536, 23.843], [6.585, 7.679, 17.455], [2.7, 4.898, 22.027], [1.264, 2.862, 20.326], [5.687, 1.837, 24.643], [4.984, 5.212, 19.676], [7.088, 0.253, 20.324], [8.557, 3.056, 24.343], [6.836, 6.425, 22.445], [9.97, 7.504, 19.892], [7.945, 0.966, 22.913], [2.54, 8.644, 17.829], [4.229, 5.034, 23.536], [6.277, 8.265, 19.31], [5.47, 8.342, 21.723], [10.451, 8.07, 17.973], [5.515, 2.049, 17.401], [3.386, 3.111, 23.706], [8.343, 8.574, 19.359], [9.819, 5.511, 19.111], [5.268, 5.261, 17.048], [5.458, 6.863, 23.819], [2.64, 1.242, 22.114], [1.593, 6.56, 22.274], [6.626, 3.646, 17.044], [1.668, 10.044, 20.199], [5.918, 4.389, 24.323], [2.906, 2.721, 16.336], [1.68, 1.329, 19.022], [6.474, 7.326, 11.959], [8.959, 1.062, 20.371], [6.747, 2.904, 23.403], [4.458, 7.533, 15.616], [8.551, 8.701, 17.042], [4.367, 1.676, 15.581], [4.663, 7.251, 12.814], [9.408, 5.355, 14.645], [3.58, 1.482, 19.163], [9.08, 0.285, 15.959], [3.799, 10.28, 16.366], [2.866, 2.334, 11.213], [6.683, 3.914, 12.708], [1.536, 8.814, 15.511], [10.39, 3.476, 15.425], [1.56, 5.575, 17.337], [7.771, 0.228, 14.392], [4.62, 9.6, 19.643], [0.7, 5.608, 11.882], [8.116, 2.06, 13.715], [4.445, 7.083, 19.332], [9.955, 0.929, 18.75], [1.532, 6.789, 20.13], [1.777, 4.201, 15.799], [0.802, 7.176, 16.363], [5.626, 3.265, 15.12]]}, "structure_after_r2SCAN": {"cell_angstrom": [10.5, 10.5, 30.0], "elements": "Si Si O O Si O Si O Si Si O O O O O O Si O O Si O O Si O O O O O Si O O O O Si O O Si Si O O Si O Si Si O O Si Si O O O O O O Si O O O O O O O Si O O Si O Si Si O O Si O O O O O O Hf O Hf O O O Hf O O O O O O O Hf O O Hf O O O Hf O Hf Hf Hf Hf O Hf O Hf Hf O Hf O O O O O Hf O O Hf Hf O O Hf Hf O O O O O O O O O Hf Hf O O O Hf O Hf Hf O Tm Sn Tm Sn O O O Sn O O O O Sn O O O O O O Sn Sn O", "tags": "01010000111000011101111001001111111001100001110001010110001110011110111022211112211121111122122211112122122121122121211221212111121112221121111211111111111111111111111", "positions_angstrom": [[4.026, 0.804, 6.326], [7.82, 3.126, 12.319], [7.85, 9.579, 5.48], [8.031, 6.25, 10.269], [6.425, 9.243, 6.238], [7.815, 1.216, 8.694], [9.622, 6.257, 6.156], [5.628, 2.714, 8.974], [4.207, 6.229, 15.521], [3.582, 0.297, 12.678], [1.094, 2.974, 11.931], [0.784, 2.546, 5.636], [5.471, 4.987, 5.687], [0.204, 5.222, 5.455], [9.85, 6.064, 7.774], [5.284, 6.093, 14.19], [7.203, 2.542, 9.352], [1.864, 9.886, 9.69], [6.724, 6.075, 7.748], [7.164, 5.425, 9.153], [10.366, 4.294, 9.834], [3.673, 3.983, 10.5], [0.129, 4.164, 11.418], [9.876, 7.841, 5.809], [8.093, 5.905, 5.646], [3.283, 1.751, 13.433], [2.8, 4.302, 5.575], [1.184, 4.244, 7.648], [7.699, 7.009, 11.691], [7.494, 2.373, 10.956], [1.486, 6.269, 9.432], [4.434, 9.681, 13.482], [8.905, 7.294, 15.729], [4.72, 4.058, 9.276], [5.739, 5.165, 9.868], [3.598, 0.368, 7.86], [8.024, 10.09, 8.604], [1.66, 6.643, 11.018], [5.6, 0.964, 15.016], [4.524, 2.376, 6.17], [1.084, 0.961, 5.939], [5.212, 10.276, 5.854], [9.383, 9.387, 6.05], [8.775, 9.613, 11.508], [9.199, 4.0, 12.208], [2.123, -0.358, 12.329], [1.238, 4.073, 6.036], [2.177, 0.593, 8.649], [4.113, 4.438, 7.827], [2.965, 5.427, 14.965], [6.049, 7.687, 5.839], [3.158, 6.777, 11.52], [2.629, 0.649, 5.458], [8.099, 9.487, 10.062], [6.218, 4.754, 14.031], [6.734, 9.429, 7.84], [9.28, 9.691, 7.655], [1.032, 0.646, 7.526], [7.859, 3.961, 8.876], [4.167, 0.921, 11.293], [0.917, 8.048, 11.266], [10.432, 10.447, 5.357], [4.257, 4.004, 6.27], [7.818, 10.437, 12.473], [0.853, 0.957, 16.887], [1.174, 9.61, 11.119], [10.231, 10.313, 11.354], [0.467, 5.274, 8.668], [1.764, 10.23, 16.334], [8.872, 8.083, 12.029], [2.062, 1.97, 9.435], [6.55, 6.152, 6.153], [4.801, 10.37, 23.58], [7.266, 8.951, 22.238], [2.251, 10.494, 23.693], [6.837, 9.238, 14.964], [7.789, 6.083, 13.076], [9.85, 1.516, 21.598], [9.493, 2.278, 16.538], [9.774, 10.521, 23.736], [9.102, 1.947, 23.384], [0.447, 3.572, 17.617], [-0.469, 8.912, 21.61], [0.501, 6.224, 14.635], [8.869, 5.284, 23.251], [5.536, 10.426, 17.599], [6.156, 4.548, 18.89], [8.391, 7.026, 21.076], [2.724, 4.962, 19.142], [-0.367, 5.251, 21.643], [2.362, 7.151, 23.621], [7.29, 5.099, 22.067], [4.865, 1.337, 18.85], [-0.134, 3.61, 23.53], [7.735, 6.976, 23.711], [6.022, 10.555, 22.01], [7.907, 3.105, 17.245], [8.122, 3.389, 20.345], [4.664, 5.558, 21.502], [0.776, 5.144, 18.978], [4.83, 1.895, 21.775], [2.402, 8.939, 19.457], [3.505, 8.833, 23.132], [1.195, 3.606, 22.004], [5.023, 9.501, 15.748], [2.018, 8.86, 21.718], [0.907, 10.557, 22.087], [7.345, 4.898, 15.244], [3.557, 1.647, 23.384], [7.78, 5.336, 20.001], [6.226, 6.868, 19.974], [8.928, 8.626, 23.288], [-0.325, 7.036, 23.592], [6.045, 8.118, 17.189], [2.096, 5.398, 21.777], [0.695, 3.366, 20.059], [5.083, 2.337, 24.392], [4.486, 5.703, 19.321], [6.539, 0.763, 20.058], [7.953, 3.556, 24.092], [6.231, 6.925, 22.194], [9.405, 8.016, 19.653], [7.341, 1.466, 22.662], [2.114, 9.205, 17.565], [3.625, 5.534, 23.286], [5.687, 8.754, 19.004], [4.87, 8.816, 21.512], [9.99, 8.522, 17.759], [4.984, 2.528, 17.201], [2.782, 3.611, 23.455], [7.781, 9.052, 19.069], [9.276, 6.016, 18.878], [4.801, 5.655, 16.939], [4.854, 7.363, 23.568], [2.035, 1.742, 21.863], [0.989, 7.061, 22.023], [6.226, 4.029, 16.879], [1.109, 10.537, 19.95], [5.314, 4.89, 24.072], [2.357, 2.931, 15.949], [1.16, 1.829, 18.791], [6.228, 7.594, 11.688], [8.416, 1.573, 20.104], [6.143, 3.404, 23.153], [3.95, 7.812, 15.383], [8.037, 9.017, 16.78], [4.004, 2.165, 15.273], [4.516, 7.634, 12.752], [9.083, 5.681, 14.488], [3.044, 1.997, 18.947], [8.647, 0.556, 15.85], [3.239, 10.757, 15.865], [2.799, 2.407, 11.163], [6.468, 4.03, 12.621], [0.986, 9.28, 15.276], [9.981, 3.883, 15.214], [1.163, 6.076, 17.167], [7.394, 0.547, 14.239], [4.039, 10.105, 19.544], [0.781, 5.566, 11.895], [8.015, 2.343, 13.723], [3.894, 7.583, 19.068], [9.49, 1.432, 18.536], [0.966, 7.28, 19.899], [1.359, 4.584, 15.719], [0.362, 7.63, 16.162], [5.305, 3.714, 14.953]]}, "notes_on_the_results": {"known_limit": "Where our DFT code holds a lanthanide's 4f shell in the core, it uses pslibrary's PAW files with an added f projector. That projector was set by agreement with VASP, so a repeat in VASP isn't wholly independent. "}, "run_times": ["melt and quench of 2 cells with the learned potential PET-MAD, 64 runs (167 atoms): 2,134 to 5,450 s each on 4 vCPUs (AMD EPYC, Intel Xeon).", "r²SCAN relaxation in our DFT code, 127 runs (167 atoms): 148 to 1,973 s each on 16 vCPUs (AMD EPYC, Intel Xeon).", "HSE06 single point in our DFT code, 4 runs (167 atoms): 492 to 807 s each on 16 vCPUs (AMD EPYC)."]}